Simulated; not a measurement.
{"formula": "Rb2MnBr4", "space_group": "P2_1/m", "property": "refractive index and optical absorption", "method": {"name": "r²SCAN+U+rVV10 by independent particles, moved to HSE06's gap, without excitons, local fields, phonons or spin–orbit coupling", "program": "dft", "known_error": "We have no test on magnets, and in our tests on 54 other crystals with direct gaps over 1.2 eV, it missed the refractive index measured below the gap by 3% on average."}, "notes": ["In a magnet one shift for all transitions is crude, and those within an ion's own shell, which colour many such crystals, are missing.", "The onsets share the error of HSE06's gap. We have no test on such salts of divalent manganese, and in our tests on ten ionic halides without moments, to which it gave 4 to 6 eV, HSE06 was 1.1 to 2.6 eV narrower than the measured band gap.", "The remaining notes are on the crystal's structure and ground state.", "In our tests on five chlorides and bromides, the gap in r²SCAN with a U was up to 1.5 eV too narrow.", "r²SCAN+U+rVV10 can choose the wrong magnetic order, or give one to a crystal that really has none."], "values": {"refractive_index_at_long_wavelengths": 1.7, "electronic_permittivity": 2.9, "refractive_index_at_589_nm": 1.73, "refractive_index_at_589_nm_by_polarisation": {"along b": 1.73, "at 37° from a": 1.73, "at 17° from c": 1.74}, "birefringence_at_long_wavelengths": 0.015, "birefringence_at_589_nm": 0.016, "abbe_number": 33, "onset_of_direct_absorption_at_1_per_μm_eV": 5.01, "onset_above_band_gap_eV": 0.2, "onset_of_direct_absorption_at_10_per_μm_eV": 5.32, "direct_absorption_at_589_nm_per_μm": 0, "efficiency_of_an_ideal_solar_cell_0.5_μm_thick_by_direct_absorption_percent": 0.0}, "structure": {"cell": {"a": 7.237, "b": 7.488, "c": 9.708, "beta": 110.08}, "sites": [["Rb", "2e", 0.1954, 0.25, 0.0385], ["Rb", "2e", 0.295, 0.25, 0.5834], ["Mn", "2e", 0.7912, 0.25, 0.2144], ["Br", "2e", 0.5725, 0.25, 0.3632], ["Br", "2e", 0.6212, 0.25, 0.9406], ["Br", "4f", -0.0232, 0.0083, 0.7222]], "relaxed_in": "r²SCAN+U+rVV10 (U = 1.7 eV on Mn)", "starting_structure": "a calculated one from the Alexandria database"}, "ground_state": {"method": "r²SCAN+U+rVV10", "program": "dft", "energy_above_hull_meV_per_atom": 22, "magnetic_order": "antiferromagnetic"}, "notes_on_the_results": {"notes": ["Every transition is moved up by 0.63 eV, which makes the least direct gap 4.81 eV, as in HSE06. That is also its band gap.", "The transition across r²SCAN+U+rVV10's least direct gap is allowed: its Kane energy 2|p|²/m is 1.01 eV, as a mean over polarisations.", "Some polarisation reaches 1 per μm at 4.84 eV, and at 5.12 eV all of them do, a spread of 0.28 eV. The first polarisation lies at 7° from b and the last at 26° from c, 90° apart.", "Up to 12 eV, the mean ε₂, smoothed by 0.1 eV, has peaks of 2.5 at 6.2 eV and 4.5 at 8.2 eV.", "The remaining notes are on the crystal's structure and ground state.", "Another structure of this formula, one from the Materials Project in space group I4/mmm, lies 12 meV per atom below the crystal."]}, "run_times": {"this_property": ["HSE06 single point with band energies (28 atoms, 9 k-points, bands at 7 k-points, spin-polarised): 86 s on 32 vCPUs (Intel Xeon).", "r²SCAN+U+rVV10 single point with independent-particle optics (28 atoms, 45 k-points, 310 bands, k·p interpolation between the k-points, spin-polarised): 3.3 min on 16 vCPUs (Intel Xeon).", "r²SCAN+U+rVV10 single point with independent-particle optics (28 atoms, 45 k-points, 1 k-point for the optics, 98 empty bands, spin-polarised): 2.0 min on 16 vCPUs (Intel Xeon).", "Together these used 2.2 vCPU-hours."]}}